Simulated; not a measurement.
{"formula": "NaBi2RhO6", "space_group": "R3", "property": "refractive index and optical absorption", "method": {"name": "r²SCAN by independent particles, moved to HSE06's gap, without excitons, local fields, phonons or spin–orbit coupling", "program": "dft"}, "notes": ["The onsets share the error of HSE06's gap. In our tests on 13 compounds of Ru, Rh or Os without moments, to which it gave under 2.3 eV, HSE06's gap was always wider than the measured one, by 0.35 eV on average.", "Coordinates of k are in the reciprocal axes of the conventional cell."], "caution": "Some of these results are doubtful; see the notes after them.", "values": {"refractive_index_at_long_wavelengths": 3.29, "electronic_permittivity": 10.9, "refractive_index_at_589_nm": 1.79, "refractive_index_at_589_nm_by_polarisation": {"across c": 1.86, "along c": 1.88}, "birefringence_at_long_wavelengths": 0.687, "birefringence_at_589_nm": 0.016, "abbe_number": null, "onset_of_direct_absorption_at_1_per_μm_eV": 1.17, "onset_above_band_gap_eV": 0.05, "onset_of_direct_absorption_at_10_per_μm_eV": 1.17, "direct_absorption_at_589_nm_per_μm": 38, "efficiency_of_an_ideal_solar_cell_0.5_μm_thick_by_direct_absorption_percent": 31.5}, "structure": {"cell": {"a": 5.567, "c": 15.211}, "sites": [["Na", "3a", 0, 0, 0], ["Bi", "3a", 0, 0, 0.2101], ["Bi", "3a", 0, 0, 0.7275], ["Rh", "3a", 0, 0, 0.5228], ["O", "9b", 0.0467, 0.3362, 0.1198], ["O", "9b", 0.0515, 0.6717, 0.2696]], "relaxed_in": "r²SCAN", "starting_structure": "a calculated one from the Alexandria database"}, "ground_state": {"method": "r²SCAN", "program": "dft", "energy_above_hull_meV_per_atom": 29, "magnetic_order": "none"}, "notes_on_the_results": {"notes": ["The shift to HSE06's gap, of 0.63 eV, is probably set by d or f levels. It would then be false for the other transitions, and this spectrum far from the real one.", "Every transition is moved up by 0.63 eV, which makes the least direct gap 1.17 eV, as in HSE06. The band gap in HSE06 is 1.12 eV, and without phonons nothing is absorbed between the two.", "The transition across r²SCAN's least direct gap, at the zone-boundary point k = (0.5, 0, 0.5), is weak: its Kane energy 2|p|²/m is 0.34 eV, as a mean over polarisations (0.44 across c and 0.14 along c). No transition at that point up to 3.0 eV higher has a mean Kane energy of 1 eV. But absorption is strong just above that gap, so the transition across the least direct gap doesn't describe the edge.", "Up to 8 eV, the mean ε₂, smoothed by 0.1 eV, has 6 peaks, of which the lowest in energy and the most prominent are 16 at 1.3 eV, 11 at 1.9 eV, 3.3 at 3.1 eV and 8.4 at 6.2 eV.", "Light of 589 nm lies above the direct gap, so the index there is the real part of a complex one, which we haven't tested and which can change fast with the wavelength. The mean index doesn't rise from 656 nm to 486, where it is 3.09 and 1.23, so it has no Abbe number.", "Sunlight (AM1.5G) offers 43.8 mA/cm² above the band gap of 1.12 eV, of which a film 500 nm thick on a mirror, with no reflection at its front, absorbs 41.5. With only the radiative loss of a perfect absorber with that gap, a film's efficiency would be 31.5%. That is as uncertain as the absorption near the edge.", "The shift exceeds the gap that it corrects, so the strength of the absorption near the edge is uncertain. If p, d or f levels of Bi form a band edge, spin–orbit coupling mixes them, which can brighten a weak or forbidden transition, though not one that parity forbids.", "Spin–orbit coupling, which is left out, narrows the least direct gap by 0.07 eV, and may move the onsets by as much.", "The remaining notes are on the crystal's structure and ground state.", "In r²SCAN, a gap as narrow as this crystal's is often half the real one, or less."], "on_the_method": {"known_error": "In our test on pyrite, in which so large a shift was set by d levels, this method put the edge of absorption over 1 eV too high."}}, "run_times": {"this_property": ["HSE06 single point with band energies (10 atoms, 5×5×5 k-mesh, bands at 4 k-points): 53 s on 16 vCPUs (Intel Xeon).", "r²SCAN single point with independent-particle optics (10 atoms, 320 k-points, 82 bands, k·p interpolation between the k-points): 76 s on 4 vCPUs (Intel Xeon).", "r²SCAN single point with independent-particle optics (10 atoms, 320 k-points, 1 k-point for the optics, 19 empty bands): 13 s on 4 vCPUs (AMD EPYC).", "Together these used 20 vCPU-minutes."]}}